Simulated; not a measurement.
{"formula": "CuAg5Au2", "space_group": "Pbam", "property": "plasma frequency and Fermi velocity", "method": {"name": "r²SCAN", "program": "The DFT code and BoltzTraP2 26.3.1", "known_error": "In our tests on 28 metals, its plasma frequencies missed the measured ones by 13% in the median and were mostly too high, most of all in the magnets Fe and FeSn, at 1.7 and 2.6 times the measured."}, "notes": ["The sums over the Fermi surface are at 300 K, without spin–orbit coupling. The plasma frequency is Drude's, unscreened. All electrons are taken to have one mean free path λ, which isn't calculated. Correlations that make electrons heavier are left out."], "caution": "Some of these results are doubtful; see the notes after them.", "values": {"plasma_frequency_eV": 7.86, "rms_fermi_velocity_1e5_m_per_s": 12.2, "resistivity_times_mean_free_path_1e-16_ohm_m2": 10.0, "lowest_plasma_frequency_eV": 7.83, "highest_plasma_frequency_eV": 7.94, "resistivity_times_mean_free_path_along_best_axis_1e-16_ohm_m2": 9.32, "resistivity_times_mean_free_path_along_worst_axis_1e-16_ohm_m2": 10.5}, "structure": {"cell": {"a": 7.616, "b": 12.044, "c": 2.903}, "sites": [["Cu", "2a", 0, 0, 0], ["Ag", "2c", 0, 0.5, 0], ["Ag", "4g", 0.0038, 0.2623, 0], ["Ag", "4h", 0.2327, 0.1217, 0.5], ["Au", "4h", 0.2254, 0.8813, 0.5]], "relaxed_in": "r²SCAN", "starting_structure": "a calculated one from the Alexandria database"}, "ground_state": {"method": "r²SCAN", "program": "dft", "energy_above_hull_meV_per_atom": 38, "magnetic_order": "none"}, "notes_on_the_results": {"notes": ["The plasma frequency is 7.94 eV along c, 7.83 along a and 7.83 along b, with a root mean square of 7.86. On their own k-mesh, these sums have 0.27 states per eV and atom at the Fermi level.", "The resistivity times λ is 9.32 × 10⁻¹⁶ Ω m² along c, 10.4 along b and 10.5 along a, with a harmonic mean of 10.0.", "A check of the slopes at some points suggests that the interpolation makes the plasma frequency about 3% too low."]}, "run_times": {"this_property": ["r²SCAN single point with band energies, 56 runs (16 atoms, 192 k-points): from 34 s (bands at 472 k-points) to 2.2 min (bands at 480 k-points) on 16 vCPUs (Intel Xeon), summing to 61 min.", "BoltzTraP2, band interpolation and Boltzmann transport, 5 runs (16 atoms): from 24 s (12 bands, 66 irreducible k-points) to 70 s (13 bands, 2,400 irreducible k-points) on 4 vCPUs (AMD EPYC), summing to 3.1 min.", "BoltzTraP2, band interpolation and Boltzmann transport, 2 runs (16 atoms, 13 bands): 3.2 min (6,304 irreducible k-points) and 11 min (12,960 irreducible k-points) on 32 vCPUs.", "Together these used 24 vCPU-hours."]}}